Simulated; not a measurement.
{"property": "core-level binding energies and their shifts (XPS)", "molecule": "Ti(OEt)4", "molecule_name": "tetraethoxotitanium", "structure_from": "One conformer of a single free molecule, which r²SCAN+rVV10 in our DFT code relaxed from the learned potential OrbMol's. Some such vapours are largely dimers, and some of these compounds may never have been made.", "series": ["Core levels of compounds of Ti, as free molecules, changing the ligands", "Core levels of the compounds M(OEt)4, as free molecules, changing the central atom M"], "definition": "A binding energy is the energy that takes one electron out of that atom's core shell, with the other electrons relaxed and the nuclei held, as in the main line of an X-ray photoelectron spectrum (XPS). It counts from the vacuum level. A shift is this line less the other, so that a positive one is a higher binding energy. Its initial-state part is the change in the depth of the shell's Kohn–Sham level without a hole, and its final-state part is the rest, which is negative where the hole is better screened. Satellites, multiplets and vibrations are left out.", "method": "Plane-wave PAW DFT in VASP 6.6.1, in r²SCAN, HSE06, RPBE and PBEsol, all on that one structure, with a cutoff of 450 eV, real-space projectors, Gaussian smearing of 0.05 eV and a cube 19 Å wide, with the Coulomb kernel cut off. The PAW files are Ti_sv, C, O and H. Each energy is the difference of two self-consistent total energies, with and without the hole (ΔSCF). The hole is spherical and has no spin, and the rest of the core is frozen. The runs have no spin. The electron leaves the molecule. With a hole the bands' fillings are held, with few or no empty bands, so VASP's warnings of too few bands and of their order are expected. The energy is minimised until a step gains under 3 meV, or for at most 40 steps (twice, if those still gain over 30), in PBEsol from the ground state's orbitals, and then in each other functional from the last one's. That aims at the state which grows out of the ground state, though where the hole pulls an empty level down, electrons can drift into it. Charges are Bader's, from critic2, and count the hole's own. They're only a rough guide to a shift, since a hole makes its atom's basin swell, and the border between two atoms of one element moves easily.", "scale": "The calculation gives only differences, so each functional is made to match one measured line of each element, which no shift depends on: Ti 2p3/2 at 453.8 eV from the Fermi level in titanium (as given by the X-Ray Data Booklet), with HSE06 made to match r²SCAN on TiCl4 gas instead; C 1s at 290.84 eV in CH4 gas (as given by Wang and Chong, 2025); O 1s at 539.9 eV in H2O gas (as given by Ozaki et al., 2016). ", "known_errors": "Our lab check was on free molecules. r²SCAN missed 90 measured shifts between two gases or two atoms of one by 0.14 eV on average, or 7% of their mean size (HSE06 by 0.16 eV, RPBE by 0.21 eV and PBEsol by 0.17 eV), and by 0.8 at most, and had the right sign in 86 of the 86 of 0.2 eV or more. That met our own marks. A transition metal's own line in a compound is less sure: r²SCAN missed 6 measured shifts of Ti, Cr, Fe and Co between gases by 0.45 eV on average, or 18% (HSE06 by 0.30 eV). The scale of Ti is set in a metallic crystal, and carries over to other materials less well. On such scales r²SCAN's binding energies of gases were off from measurements by -0.1 to +0.1 eV for Sn, -1.2 to -0.3 eV for Ti, -1.1 to -0.3 eV for Cr, +0.3 to +0.4 eV for Fe and +0.2 to +0.9 eV for Co (at most 0.3%), and no other element was tested. A distance between such a line and another element's has that error too, and shifts between like compounds should be surer. On the molecules by which we chose the PAW files, r²SCAN's shifts differed on average from those of all-electron PySCF, whose whole core relaxes, by 0.09 eV for Ti (3%; 3 molecules; 0.10 eV in the final-state part alone), 0.05 eV for C (1%; 10 molecules; 0.03 eV in the final-state part alone) and 0.03 eV for O (2%; 8 molecules; 0.05 eV in the final-state part alone). A line also depends on its structure: bonds 0.02 Å shorter moved one molecule's Hf 4f by 0.22 eV.", "lines": [{"line": "Ti 2p3/2", "atom": "Ti1", "which_is": "Ti bonded to 4 O", "atoms_like_it_with_itself": 1, "bond_lengths_ang": {"O": [1.8, 1.8, 1.8, 1.81]}, "binding_energy_eV": {"r²SCAN": 462.45, "HSE06": 462.63, "RPBE": 462.16, "PBEsol": 462.12}, "shifts": [{"from": "free TiCl4's Ti bonded to 4 Cl", "eV": {"r²SCAN": -2.51, "HSE06": -2.32, "RPBE": -2.43, "PBEsol": -2.43}, "initial-state_part_in_r²SCAN_eV": -2.65, "final-state_part_in_r²SCAN_eV": 0.14}], "in_r²SCAN": {"bader_charge_without_and_with_the_hole_e": [2.23, 2.02]}}, {"line": "C 1s", "atom": "C2", "which_is": "C bonded to 3 H and C", "atoms_like_it_with_itself": 4, "bond_lengths_ang": {"H": [1.09, 1.09, 1.09], "C": [1.52]}, "binding_energy_eV": {"r²SCAN": 290.4, "HSE06": 290.43, "RPBE": 290.35, "PBEsol": 290.41}, "shifts": [{"from": "free CH4's C bonded to 4 H", "eV": {"r²SCAN": -0.44, "HSE06": -0.41, "RPBE": -0.49, "PBEsol": -0.43}, "initial-state_part_in_r²SCAN_eV": 0.33, "final-state_part_in_r²SCAN_eV": -0.77}], "in_r²SCAN": {"bader_charge_without_and_with_the_hole_e": [0.01, -1.09], "range_of_the_like_atoms'_initial-state_shifts_from_this_one_eV": [-0.16, 0.04]}}, {"line": "C 1s", "atom": "C3", "which_is": "C bonded to 2 H, O and C", "atoms_like_it_with_itself": 4, "bond_lengths_ang": {"H": [1.1, 1.1], "O": [1.4], "C": [1.52]}, "binding_energy_eV": {"r²SCAN": 291.83, "HSE06": 291.89, "RPBE": 291.7, "PBEsol": 291.82}, "shifts": [{"from": "free CH4's C bonded to 4 H", "eV": {"r²SCAN": 0.99, "HSE06": 1.05, "RPBE": 0.86, "PBEsol": 0.98}, "initial-state_part_in_r²SCAN_eV": 1.89, "final-state_part_in_r²SCAN_eV": -0.9}], "in_r²SCAN": {"bader_charge_without_and_with_the_hole_e": [0.57, -0.52], "range_of_the_like_atoms'_initial-state_shifts_from_this_one_eV": [-0.19, 0.08]}}, {"line": "O 1s", "atom": "O4", "which_is": "O bonded to C and Ti", "atoms_like_it_with_itself": 4, "bond_lengths_ang": {"C": [1.4], "Ti": [1.8]}, "binding_energy_eV": {"r²SCAN": 536.58, "HSE06": 536.6, "RPBE": 536.45, "PBEsol": 536.69}, "shifts": [{"from": "free H2O's O bonded to 2 H", "eV": {"r²SCAN": -3.31, "HSE06": -3.3, "RPBE": -3.45, "PBEsol": -3.21}, "initial-state_part_in_r²SCAN_eV": -0.58, "final-state_part_in_r²SCAN_eV": -2.73}], "in_r²SCAN": {"bader_charge_without_and_with_the_hole_e": [-1.17, -0.69], "range_of_the_like_atoms'_initial-state_shifts_from_this_one_eV": [-0.26, 0.08]}}], "agreement_of_the_functionals": {"shifts_whose_sign_they_agree_on": 4, "shifts_whose_sign_they_disagree_on": 0, "their_mean_span": "0.17 eV, or 9% of the shifts' mean size"}, "structure": {"about": "In Å. The atoms with lines are numbered.", "atoms": ["Ti1 0.00 0.00 0.00", "C2 -2.64 2.21 -0.57", "C3 -2.95 0.82 -0.03", "O4 -1.80 0.01 0.04", "C 1.58 3.14 0.39", "C 1.17 2.67 -0.99", "O 0.60 1.39 -0.97", "H 0.72 3.20 1.05", "H 2.30 2.45 0.83", "H 2.04 4.13 0.33", "H 0.44 3.37 -1.43", "H 2.04 2.65 -1.66", "C 2.98 -1.42 -0.62", "C 1.76 -2.20 -1.08", "O 0.56 -1.57 -0.71", "H 3.90 -1.94 -0.91", "H 2.98 -1.32 0.47", "H 3.00 -0.43 -1.06", "H 1.78 -2.30 -2.17", "H 1.77 -3.21 -0.66", "H -2.20 2.15 -1.56", "H -1.94 2.73 0.09", "H -3.56 2.80 -0.63", "H -3.39 0.89 0.97", "H -3.68 0.32 -0.68", "C -1.02 1.01 3.23", "C 0.43 0.62 2.99", "O 0.64 0.21 1.67", "H -1.31 1.85 2.59", "H -1.16 1.32 4.27", "H -1.68 0.17 3.02", "H 1.09 1.47 3.20", "H 0.72 -0.19 3.66"]}, "run_times": ["the ground state of a molecule in VASP, in PBEsol and then RPBE and then r²SCAN and then HSE06 (33 atoms): 389 s on 16 vCPUs (AMD EPYC).", "a core hole of a molecule in VASP, in PBEsol and then RPBE and then r²SCAN and then HSE06, 4 runs (33 atoms): 359 to 504 s each on 16 vCPUs (AMD EPYC)."]}